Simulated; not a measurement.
{"formula": "YNiRuGe2", "space_group": "I-4m2", "property": "orbital make-up of the electronic states", "method": {"name": "r²SCAN, with Löwdin's projections of the states", "program": "our DFT code", "known_error": "In our tests on 61 crystals, our DFT code and VASP agreed within 0.05 eV on a centre and 1 point on a share nine times in ten, but another choice of orbitals often changes a share by 10 to 60% of itself, and typically moves a centre by 0.1 eV, or by 0.3 for an early metal's d and 0.7 for a metal's p."}, "notes": ["Our DFT code projects the states on free atoms' orbitals, made orthogonal by Löwdin's method, and our own script averages over energy, so counts and shares are approximate.", "A shell's centre is the mean energy of the middle 80% of its filled states, over all its element's atoms, and its marks are the means around their 10% and 90% points. Its count includes its share of the bonds, so a formally empty shell has one too.", "Energies are from the Fermi level, and states are counted down to −12 eV, or −17 for Y 4d, Ge 4s and Ge 4p. A shell may have gaps between its marks, so its centre is a mean and needn't be a level. Weight in a distant band can pull a mark far out, and the centre too.", "Densities of states are of both spins, and are converged to about 5%, except beside narrow peaks and in dips. Those at the Fermi level are averaged over about 0.1 eV, so beside a steep edge they take in its tail.", "The rest of the states lies in shells that aren't named, such as most elements' outer s, or in no orbital, as between the atoms. Most metals' empty p shells aren't projected on, so their neighbours' counts and shares take in part of that weight.", "The d shell of Y is wide enough to take in part of the neighbours' states, so its weight in the filled states and at the Fermi level can be too high."], "values": {"filled_shells": {"Y 4d": {"electrons_per_atom": 2.1, "centre_eV": -2.86, "lower_mark_eV": -8.4, "upper_mark_eV": -0.4}, "Ni 3d": {"electrons_per_atom": 8.8, "centre_eV": -2.36, "lower_mark_eV": -3.8, "upper_mark_eV": -1.3}, "Ru 4d": {"electrons_per_atom": 7.5, "centre_eV": -2.7, "lower_mark_eV": -5.2, "upper_mark_eV": -0.9}, "Ge 4s": {"electrons_per_atom": 1.3, "centre_eV": -9.65, "lower_mark_eV": -11.1, "upper_mark_eV": -5.4}, "Ge 4p": {"electrons_per_atom": 2.9, "centre_eV": -3.85, "lower_mark_eV": -6.4, "upper_mark_eV": -1.5}}, "states_at_the_fermi_level_per_eV_per_atom": 0.45, "mean_states_per_eV_per_atom_in_ranges_from_the_fermi_level": {"−1.5 to 0 eV": 0.66, "−0.3 to 0 eV": 0.39, "0 to 0.3 eV": 0.57, "0 to 1.5 eV": 0.53}, "shares_at_the_fermi_level_percent": {"Ru 4d": 30, "Y 4d": 25, "Ni 3d": 19, "Ge 4p": 17, "Ge 4s": 2, "the rest": 7}, "states_at_the_fermi_level_per_eV_per_atom_of_its_element": {"Y 4d": 0.56, "Ni 3d": 0.43, "Ru 4d": 0.69, "Ge 4s": 0.026, "Ge 4p": 0.19}}, "structure": {"cell": {"a": 4.013, "c": 10.362}, "sites": [["Y", "2a", 0, 0, 0], ["Ni", "2c", 0, 0.5, 0.25], ["Ru", "2d", 0, 0.5, 0.75], ["Ge", "4e", 0, 0, 0.3764]], "relaxed_in": "r²SCAN", "starting_structure": "a calculated one, made by putting other elements into a structure from the Materials Project or the Crystallography Open Database and relaxing it with the learned potential PET-OMat"}, "ground_state": {"method": "r²SCAN", "program": "our DFT code", "energy_above_hull_meV_per_atom": 26, "magnetic_order": "none"}, "notes_on_the_results": {"notes": ["Within 1.5 eV of the Fermi level the density of states, per eV and atom and averaged over about 0.1 eV, is highest (1.59) at −1.45 eV. It stays above half of that from −1.68 to −1.27 eV, which reaches beyond those 1.5 eV. Within 1.5 eV of the Fermi level it is lowest (0.23) at the upper end of that range."]}, "run_times": {"this_property": ["Our DFT code, r²SCAN single point with density of states (5 atoms, 10×10×10 k-mesh, 18×18×18 k-mesh for the density of states): 70 s on 4 vCPUs (AMD EPYC)."]}}